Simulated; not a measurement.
{"formula": "Mg2Cr2O7", "space_group": "C2/m", "property": "orbital make-up of the electronic states", "method": {"name": "r²SCAN+U (U = 1 eV on Cr), with Löwdin's projections of the states", "program": "our DFT code", "known_error": "In our tests on eleven compounds of Cr to Ni, VASP's U, which acts on other orbitals than our DFT code's, gave the d states 1 to 9 points more of the valence edge, in one made the lowest empty state another band's, and moved the d states' centre up by up to 0.4 eV and the anion's p down by up to 0.6 in the five where those were compared, while another choice of orbitals often changes a share by 10 to 60% of itself."}, "notes": ["Our DFT code projects the states on free atoms' orbitals, made orthogonal by Löwdin's method, and our own script averages over energy, so counts and shares are approximate.", "A shell's centre is the mean energy of the middle 80% of its filled states, over all its element's atoms, and its marks are the means around their 10% and 90% points. Its count includes its share of the bonds, so a formally empty shell has one too.", "What a shell has below the lowest energy that is counted, as in the 2s bands of N, O and F, is left out, so its count can be short.", "Energies are from the valence-band top, and states are counted down to −12 eV. A shell may have gaps between its marks, so its centre is a mean and needn't be a level. Weight in a distant band can pull a mark far out, and the centre too.", "The U lowers the filled states of the shell that it acts on and raises the empty ones, so these figures depend on its size.", "The shares of the highest filled and the lowest empty state are means over any states that are degenerate with them. Those within 0.3 eV can differ, since a flatter band nearby can outweigh that state.", "The rest of the states lies in shells that aren't named, such as most elements' outer s, or in no orbital, as between the atoms. Most metals' empty p shells aren't projected on, so their neighbours' counts and shares take in part of that weight.", "The remaining notes are on the crystal's structure and ground state.", "r²SCAN+U can choose the wrong magnetic order, or give one to a crystal that really has none."], "caution": "The crystal's structure or ground state is in some doubt; see the notes after the results.", "values": {"filled_shells": {"Cr 3d": {"electrons_per_atom": 3.9, "centre_eV": -4.47, "lower_mark_eV": -6.2, "upper_mark_eV": -0.8}, "O 2p": {"electrons_per_atom": 4.9, "centre_eV": -3.65, "lower_mark_eV": -5.8, "upper_mark_eV": -1.8}}, "shares_within_0.3_eV_of_the_valence_band_top_percent": {"Cr 3d": 52, "O 2p": 44, "the rest": 4}, "shares_within_0.3_eV_of_the_conduction_band_bottom_percent": {"Cr 3d": 49, "O 2p": 44, "the rest": 7}, "shares_of_the_highest_filled_state_percent": {"Cr 3d": 52, "O 2p": 46, "the rest": 2}, "shares_of_the_lowest_empty_state_percent": {"Cr 3d": 49, "O 2p": 40, "the rest": 11}, "other_spins_edge_below_the_valence_band_top_eV": 1.31, "other_spins_edge_above_the_conduction_band_bottom_eV": 1.28, "top_and_bottom_have_opposite_spins": false}, "structure": {"cell": {"a": 6.109, "b": 8.725, "c": 4.924, "beta": 100.74}, "sites": [["Mg", "4g", 0, 0.3161, 0], ["Cr", "4i", 0.2511, 0, 0.3893], ["O", "2c", 0, 0, 0.5], ["O", "4i", 0.4227, 0, 0.7191], ["O", "8j", 0.2258, 0.1638, 0.2032]], "relaxed_in": "r²SCAN+U (U = 1 eV on Cr)", "starting_structure": "a calculated one from the Alexandria database"}, "ground_state": {"method": "r²SCAN+U", "program": "our DFT code", "energy_above_hull_meV_per_atom": 80, "magnetic_order": "ferromagnetic", "kind_of_order_is_decided_in_this_method": false}, "notes_on_the_results": {"notes": ["The remaining notes are on the crystal's structure and ground state.", "The crystal's relaxation moved far from the starting structure.", "The crystal's relaxation began in space group C2/c with 22 atoms in the primitive cell, and ended within 0.03 Å of the higher symmetry of space group C2/m.", "Another structure of this formula, one built by analogy with a form of Mg₂V₂O₇, in space group P-1, lies 33 meV per atom below the crystal.", "The magnetic order is undecided, since the lowest states are too close to rank with confidence.", "The electrons with a U may settle in several states, and this is the lowest that a search found in this cell.", "In our tests on oxides of tetravalent or pentavalent Cr, so narrow a gap in r²SCAN with a U was typically a quarter of HSE06's. So it may be several times too narrow, though the only one that we could set against measurement was too wide."]}, "run_times": {"this_property": ["Our DFT code, r²SCAN+U single point with density of states (22 atoms, 108 k-points, 726-point k-mesh for the density of states, spin-polarised): 1.8 min on 16 vCPUs (AMD EPYC)."]}}